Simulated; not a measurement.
{"formula": "CsEuInTe3", "space_group": "Cmcm", "property": "magnetic ordering temperature, exchange couplings and magnons", "method": {"name": "r²SCAN+U (U = 5.4 eV on Eu) linear response, with a classical Monte Carlo", "program": "The DFT code and UppASD 6.0.2"}, "notes": ["These values belong to the calculated collinear order, which may well not be the real one, and another order would have others.", "The spins are turned slightly, with all the electrons free to relax, and the energy is mapped on E = −Σ J e·e over pairs of unit vectors, so a positive J favours parallel spins.", "The Curie–Weiss temperature is much rougher than an ordering temperature, and can have the wrong sign where couplings compete.", "A coupling's neighbours are the number of such pairs that an atom of its first site has, on average.", "The values leave out spin–orbit coupling.", "The remaining notes are on the crystal's structure and ground state.", "r²SCAN can make the volume of a compound of divalent Eu 5% too small."], "caution": "Some of these results are doubtful; see the notes after them.", "structure": {"cell": {"a": 4.653, "b": 16.752, "c": 12.318}, "sites": [["Cs", "4c", 0, 0.2554, 0.25], ["Eu", "4a", 0, 0, 0], ["In", "4c", 0, 0.5423, 0.25], ["Te", "4c", 0, 0.9375, 0.25], ["Te", "8f", 0, 0.3694, 0.5605]], "relaxed_in": "r²SCAN+rVV10", "starting_structure": "a calculated one from the Open Quantum Materials Database"}, "values": {"neel_temperature_K": 1.6, "mean_field_temperature_K": 5.9, "curie_weiss_temperature_K": -4.1, "model_keeps_the_order": true, "magnon_bandwidth_meV": null, "mean_spins_with_what_they_induce_μB": {"Eu": 7.0}, "chief_couplings": [{"pair": "Eu–Eu", "distance_Å": 4.65, "neighbours": 2, "spins": "parallel", "J_meV": 0.14}, {"pair": "Eu–Eu", "distance_Å": 6.16, "neighbours": 2, "spins": "opposed", "J_meV": -0.67}, {"pair": "Eu–Eu", "distance_Å": 7.72, "neighbours": 4, "spins": "opposed", "J_meV": 0.01}, {"pair": "Eu–Eu", "distance_Å": 9.31, "neighbours": 2, "spins": "parallel", "J_meV": -0.04}]}, "ground_state": {"method": "r²SCAN+rVV10", "program": "dft", "energy_above_hull_meV_per_atom": 35, "magnetic_order": "antiferromagnetic", "kind_of_order_is_decided_in_this_method": false}, "notes_on_the_results": {"notes": ["Europium's couplings are weak, so they can be sensitive to the PAW data, to the U, and to the orbitals on which that acts, which here are orthogonalised pseudo-atomic ones.", "In this calculation it is an insulator.", "All of one atom's couplings add up to: Eu +1.53 meV. In such a sum each counts as positive where it favours this order. The model fades them out between 7 and 14 Å, and each sum is of the faded ones, though the chief couplings are given whole. In the model, parallel spins lie 1.3 meV per spin above this order, with the structure held.", "Cooled in UppASD, the model ends in another collinear order, under 0.01 meV per spin below this order. That gain is only 0.4% of the cooled state's energy. In that state the Eu–Eu pairs at 10.65 Å that are opposed in this order have a mean cosine of +1.00, and the Eu–Eu pairs at 10.90 Å that are parallel in this order have a mean cosine of −1.00. It differs only in how its layers are stacked, so it counts as the same. But the DFT code, with all the couplings that its k-mesh gives and none faded out, warned that the order is unstable. So it is doubtful that the order holds, though the model keeps it.", "In one direction its order has next to no stiffness, since its layers or chains are hardly coupled or since couplings cancel, and a lone layer or chain of such spins never quite orders. So the Monte Carlo's figure is only an estimate: the temperature at which the order spreads across the finite sample that was simulated, or across one of its layers. Whether and where the real crystal orders would depend on its anisotropy and on quantum fluctuations, which are left out.", "Since this order isn't stable in the model, it has no magnons.", "The response is on a k-mesh of 81 points, with a smearing of 0.05 eV.", "The remaining notes are on the crystal's structure and ground state.", "The magnetic order is undecided, since the lowest states are too close to rank with confidence.", "r²SCAN puts europium's filled 4f states too high, which often closes a gap. In that functional the crystal's electrons nearly fill whole bands, so the real one may well be a semiconductor.", "r²SCAN+rVV10 can choose the wrong magnetic order in a metal."]}, "run_times": {"this_property": ["r²SCAN+U single point (12 atoms, 48 k-points, spin-polarised, light settings): 10 s on 16 vCPUs (Intel Xeon).", "r²SCAN+U single point with exchange couplings (12 atoms, 81 k-points, spin-polarised): 4.3 min on 16 vCPUs (Intel Xeon).", "UppASD, classical Heisenberg Monte Carlo temperature scan with the model's ground state (2 spins and 46 couplings per cell, supercells of some thousands of spins): 2.0 min on 2 vCPUs (AMD EPYC).", "Together these used 76 vCPU-minutes."]}}